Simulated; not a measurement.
{"formula": "LiNbO3", "space_group": "R3c", "property": "point defect", "of": {"defect": "H on O's site"}, "method": {"name": "DD-RSH-CAM supercell at one k-point, with the atoms relaxed from where r²SCAN left them after a search in PBEsol, and corrected for its size, with r²SCAN's changes of energy in a larger supercell of 190 atoms", "program": "VASP 6.6.1, with our DFT code for the band gap and the permittivities, and pydefect 0.10.1 for the correction", "known_error": "This sort of defect wasn't checked systematically, but donors' levels deeper than 0.1 eV were 0.4 eV from measured ones on average, and anion vacancies' 0.2 eV; those tests had no larger supercell and no relaxation in the hybrid. This method failed a later check on impurities of many sorts, though it would have passed without the cases in Ge. It missed 6 of 24 measured levels, and we allowed at most a fifth. With each missed one put at a band edge, it was off by 19% of the gap on average, and a guess of mid-gap by 28%. That leaves out 82 more, which it hadn't settled or hadn't been run for. Of the 17 in hosts other than Ge it missed 3, and was off by 14%, against that guess's 25%."}, "notes": ["Charges from +1 to −1 were calculated, in a supercell of 80 atoms whose images lie 10.3 Å apart. There, at one mean-value k-point, away from Γ, VASP relaxed 14 defect structures with PBEsol, and then, with r²SCAN, the best at each charge that the defect held. A relaxation stops, often at its first step in the second functional, once it is predicted to gain under 4 meV more in the first or 8 meV in the second, and that gain is counted. One that runs out of steps may have up to 50 meV left. The size correction (after Kumagai and Oba) uses a static permittivity of 24 to 39 by axis.", "The remaining notes are on the crystal's structure and ground state.", "In a wide-gap oxide of Ti, V, Nb, Ta, Mo or W, the gap in r²SCAN is typically 0 to 15% below the measured edge of absorption, by our tests."], "caution": "Some of these results are doubtful; see the notes after them.", "structure": {"cell": {"a": 5.137, "c": 13.885}, "sites": [["Li", "6a", 0, 0, 0], ["Nb", "6a", 0, 0, 0.2178], ["O", "18b", 0.0448, 0.3436, 0.2808]], "relaxed_in": "r²SCAN", "starting_structure": "a measured one from the Crystallography Open Database"}, "values": {"stable_charges": null, "transition_levels": null}, "ground_state": {"method": "r²SCAN", "program": "our DFT code", "energy_above_hull_meV_per_atom": 0, "magnetic_order": "none"}, "notes_on_the_results": {"notes": ["VASP then relaxed the perfect cell and three of the defect's structures in DD-RSH-CAM, on the same lattice. The perfect cell's atoms moved by up to 0.04 Å, which gained 0.47 eV, and the defect's structures were given the same moves beforehand. The valence-band top is the perfect cell's highest level, moved by r²SCAN's step from its k-point to the true top. The gap of 6.21 eV is DD-RSH-CAM's by our DFT code on r²SCAN's structure, plus the 0.15 eV by which relaxing widened it at the cell's k-point. DD-RSH-CAM's share of exact exchange falls from 100% at short range to 20% at long range, which is the inverse of the crystal's electronic permittivity, and is half way between at 0.3 Å. Where a band edge is made of d levels whose shell isn't full, DD-RSH-CAM's gap can be far too wide: by 1 to 3 eV in the monoxides from MnO to NiO (Liu et al., 2020, J. Phys.: Condens. Matter 32, 015502). In our tests it is 0.7 eV too wide in TiO₂, whose shell is empty, and in LiCoO₂, whose cobalt has no moment, it is 6.5 eV where HSE06 gives 4.2.", "With r²SCAN, VASP also relaxed the states that are stable or nearly so in a larger supercell, of 190 atoms whose images lie 13.7 Å apart, and corrected them likewise. That changed their energies by −0.02 eV at +1 and −0.05 eV at 0. DD-RSH-CAM wasn't run in that cell, and its energies at those charges are given the same changes.", "Its levels in DD-RSH-CAM aren't settled, since at a charge of −1 a carrier has a wide orbital, which in so small a cell gains up to 0.4 eV too much by exchange with itself.", "Counting from the valence-band top, the study from r²SCAN's energies, in HSE06's gap of 5.0 eV, has (+1/0) at 4.19 eV. That puts (+1/0) 0.84 eV below HSE06's conduction-band bottom. Not all of that study's levels are settled.", "These further numbers aren't settled. By DD-RSH-CAM's own states, at +1, 0 and −1, (+1/0) lies 1.48 eV below the conduction-band bottom, and (0/−1) lies 0.37 eV below the conduction-band bottom. The energy of so spread an electron depends on the cell. At its one k-point, the perfect crystal's lowest empty level lies 0.00 eV above the conduction-band bottom, and the electron gains up to 0.39 eV by exchange with itself.", "The functionals r²SCAN and HSE06 agree that this defect can turn positive (a donor level), and that it is stable at a charge of +1 and 0. A level counts here however deep it is, and needn't dope the crystal. Further charges may be stable in each. The defect has no settled list of charges in DD-RSH-CAM. No level has a value in two of them. These results aren't independent: each hybrid starts from r²SCAN's structures and spins and tries no other charge, and r²SCAN takes HSE06's band edges."]}, "run_times": {"this_property": ["Our DFT code, r²SCAN DFPT permittivity and Born charges with their ground state (10 atoms, 108 k-points, further k-points of its own for the field's response): 11 s on 4 vCPUs (Intel Xeon).", "Our DFT code, RPA@r²SCAN dielectric matrix at one q-point with its ground state (10 atoms, 4 k-points, 950 empty bands, 150 eV screening cutoff): 3 s on 16 vCPUs (AMD EPYC).", "Our DFT code, DD-RSH-CAM single point (10 atoms, 4×4×4 k-mesh): 25 s on 16 vCPUs (AMD EPYC).", "Our DFT code, DD-RSH-CAM's screened stand-in single point with band energies (10 atoms, 4×4×4 k-mesh, bands at 5 k-points): 25 s on 16 vCPUs (AMD EPYC).", "Our DFT code, r²SCAN single point (10 atoms, 108 k-points): 6 s on 4 vCPUs (AMD EPYC).", "Our DFT code, HSE06 single point with band energies (10 atoms, 4×4×4 k-mesh, bands at 5 k-points): 23 s on 16 vCPUs (AMD EPYC).", "Our DFT code, r²SCAN single point with band energies (10 atoms, 6×6×6 k-mesh, bands at 4 k-points): 8 s on 4 vCPUs (AMD EPYC).", "Our DFT code, r²SCAN DFPT Γ-point phonons, permittivity and Born charges with their ground state (10 atoms, 108 k-points, further k-points of its own for the field's response): 26 s on 4 vCPUs (AMD EPYC 9R45).", "pydefect, finite-size charge corrections, 17 runs: 2 to 3 s each on 4 vCPUs (AMD EPYC), summing to 43 s.", "Its runs, timed or not, include those on the perfect crystal, and the semilocal search for the defect's structures."]}}